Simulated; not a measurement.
{"formula": "Ca5Al2Bi6", "space_group": "Pbam", "property": "orbital make-up of the electronic states", "method": {"name": "r²SCAN+rVV10, with Löwdin's projections of the states", "program": "our DFT code", "known_error": "In our tests on 61 crystals, our DFT code and VASP agreed within 0.05 eV on a centre and 1 point on a share nine times in ten, but another choice of orbitals often changes a share by 10 to 60% of itself, and typically moves a centre by 0.1 eV, or by 0.3 for an early metal's d and 0.7 for a metal's p."}, "notes": ["Our DFT code projects the states on free atoms' orbitals, made orthogonal by Löwdin's method, and our own script averages over energy, so counts and shares are approximate.", "A shell's centre is the mean energy of the middle 80% of its filled states, over all its element's atoms, and its marks are the means around their 10% and 90% points. Its count includes its share of the bonds, so a formally empty shell has one too.", "Energies are from the Fermi level, and states are counted down to −17 eV. A shell may have gaps between its marks, so its centre is a mean and needn't be a level. Weight in a distant band can pull a mark far out, and the centre too.", "Densities of states are of both spins, and are converged to about 5%, except beside narrow peaks and in dips. Those at the Fermi level are averaged over about 0.1 eV, so beside a steep edge they take in its tail.", "The rest of the states lies in shells that aren't named, such as most elements' outer s, or in no orbital, as between the atoms. Most metals' empty p shells aren't projected on, so their neighbours' counts and shares take in part of that weight.", "The empty d shell of Ca is projected on for the shares, and not for the counts.", "The d shell of Ca is wide enough to take in part of the neighbours' states, so its weight at the Fermi level can be too high.", "These states are calculated without spin–orbit coupling, which would split Bi 6p."], "values": {"filled_shells": {"Al 3p": {"electrons_per_atom": 2.1, "centre_eV": null, "lower_mark_eV": null, "upper_mark_eV": -1.3}, "Bi 6s": {"electrons_per_atom": 1.8, "centre_eV": -10.69, "lower_mark_eV": -11.7, "upper_mark_eV": -7.9}, "Bi 6p": {"electrons_per_atom": 4.2, "centre_eV": -2.04, "lower_mark_eV": -4.2, "upper_mark_eV": -0.7}}, "states_at_the_fermi_level_per_eV_per_atom": 0.18, "mean_states_per_eV_per_atom_in_ranges_from_the_fermi_level": {"−1.5 to 0 eV": 0.58, "−0.3 to 0 eV": 0.2, "0 to 0.3 eV": 0.15, "0 to 1.5 eV": 0.13}, "shares_at_the_fermi_level_percent": {"Bi 6p": 73, "Ca 3d": 18, "Al 3p": 3, "Bi 6s": 2, "the rest": 5}, "states_at_the_fermi_level_per_eV_per_atom_of_its_element": {"Ca 3d": 0.082, "Al 3p": 0.029, "Bi 6s": 0.008, "Bi 6p": 0.28}}, "structure": {"cell": {"a": 7.496, "b": 23.339, "c": 4.534}, "sites": [["Ca", "2a", 0, 0, 0], ["Ca", "4g", 0.0426, 0.4109, 0], ["Ca", "4g", 0.2344, 0.2457, 0], ["Al", "4h", 0.1867, 0.1215, 0.5], ["Bi", "4g", 0.0298, 0.8638, 0], ["Bi", "4h", 0.0076, 0.6883, 0.5], ["Bi", "4h", 0.2038, 0.5034, 0.5]], "relaxed_in": "r²SCAN+rVV10", "starting_structure": "a calculated one from the Materials Project"}, "ground_state": {"method": "r²SCAN+rVV10", "program": "our DFT code", "energy_above_hull_meV_per_atom": 0, "magnetic_order": "none"}, "notes_on_the_results": {"notes": ["Part of Al 3p lies far down, among the s bands, which pull its lower mark down to −10.6 eV, and can pull its centre too, which comes out at −3.73 eV, so neither is given as a value.", "Within 1.5 eV of the Fermi level the density of states, per eV and atom and averaged over about 0.1 eV, is highest (0.95) at −1.30 eV. Within 1.5 eV of the Fermi level it is lowest (0.078) at +0.60 eV."]}, "run_times": {"this_property": ["Our DFT code, r²SCAN+rVV10 single point with density of states, 2 runs (26 atoms, 120 k-points, 405-point k-mesh for the density of states): 1.9 to 2.7 min each on 16 vCPUs (AMD EPYC).", "Of these, the runs added for the analysis of the shells (methods run: r²SCAN+rVV10) used 30 vCPU-minutes.", "Of these, the runs added for the analysis of the Fermi level (methods run: r²SCAN+rVV10) used 43 vCPU-minutes.", "A calculation may also rest on runs that weren't added for it."]}}